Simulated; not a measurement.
{"formula": "LiMnTiF6", "space_group": "P321", "property": "orbital make-up of the electronic states", "method": {"name": "r²SCAN+U (U = 1.7 eV on Mn and 1.4 eV on Ti), with Löwdin's projections of the states", "program": "our DFT code", "known_error": "In our tests on eleven compounds of Cr to Ni, VASP's U, which acts on other orbitals than our DFT code's, gave the d states 1 to 9 points more of the valence edge, in one made the lowest empty state another band's, and moved the d states' centre up by up to 0.4 eV and the anion's p down by up to 0.6 in the five where those were compared, while another choice of orbitals often changes a share by 10 to 60% of itself."}, "notes": ["Our DFT code projects the states on free atoms' orbitals, made orthogonal by Löwdin's method, and our own script averages over energy, so counts and shares are approximate.", "A shell's centre is the mean energy of the middle 80% of its filled states, over all its element's atoms, and its marks are the means around their 10% and 90% points. Its count includes its share of the bonds, so a formally empty shell has one too.", "What a shell has below the lowest energy that is counted, as in the 2s bands of N, O and F, is left out, so its count can be short.", "Energies are from the valence-band top, and states are counted down to −12 eV. A shell may have gaps between its marks, so its centre is a mean and needn't be a level. Weight in a distant band can pull a mark far out, and the centre too.", "The U lowers the filled states of the shell that it acts on and raises the empty ones, so these figures depend on its size.", "The shares of the highest filled and the lowest empty state are means over any states that are degenerate with them. Those within 0.3 eV can differ, since a flatter band nearby can outweigh that state.", "The rest of the states lies in shells that aren't named, such as most elements' outer s, or in no orbital, as between the atoms. Most metals' empty p shells aren't projected on, so their neighbours' counts and shares take in part of that weight.", "The remaining notes are on the crystal's structure and ground state.", "In our tests on five chlorides and bromides, the gap in r²SCAN with a U was up to 1.5 eV too narrow. We have tested no fluoride, whose gap may be several eV too narrow.", "r²SCAN+U can choose the wrong magnetic order, or give one to a crystal that really has none."], "caution": "The crystal's structure or ground state is in some doubt; see the notes after the results.", "structure": {"cell": {"a": 8.721, "c": 4.733}, "sites": [["Li", "1a", 0, 0, 0], ["Li", "2d", "1/3", "2/3", 0.4964], ["Mn", "3e", 0.641, 0, 0], ["Ti", "3f", 0.3099, 0, 0.5], ["F", "6g", 0.1114, 0.5298, 0.7314], ["F", "6g", 0.1114, 0.2223, 0.7654], ["F", "6g", 0.2256, 0.4404, 0.2782]], "relaxed_in": "r²SCAN+U (U = 1.7 eV on Mn and 1.4 eV on Ti)", "starting_structure": "a calculated one from the Materials Project"}, "values": {"filled_shells": {"Mn 3d": {"electrons_per_atom": 5.1, "centre_eV": -3.07, "lower_mark_eV": -6.5, "upper_mark_eV": -1.7}, "Ti 3d": {"electrons_per_atom": 1.9, "centre_eV": -3.52, "lower_mark_eV": -7.2, "upper_mark_eV": 0.0}, "F 2p": {"electrons_per_atom": 5.7, "centre_eV": -5.78, "lower_mark_eV": -7.1, "upper_mark_eV": -4.6}}, "shares_within_0.3_eV_of_the_valence_band_top_percent": {"Ti 3d": 85, "F 2p": 12, "Mn 3d": 1, "the rest": 2}, "shares_within_0.3_eV_of_the_conduction_band_bottom_percent": {"Ti 3d": 88, "F 2p": 8, "Mn 3d": 1, "the rest": 2}, "shares_of_the_highest_filled_state_percent": {"Ti 3d": 85, "F 2p": 13, "the rest": 2}, "shares_of_the_lowest_empty_state_percent": {"Ti 3d": 88, "F 2p": 8, "Mn 3d": 2, "the rest": 3}, "other_spins_edge_below_the_valence_band_top_eV": 1.48, "other_spins_edge_above_the_conduction_band_bottom_eV": 0.66, "top_and_bottom_have_opposite_spins": false}, "ground_state": {"method": "r²SCAN+U", "program": "our DFT code", "energy_above_hull_meV_per_atom": 0, "magnetic_order": "ferrimagnetic", "kind_of_order_is_decided_in_this_method": false}, "notes_on_the_results": {"notes": ["The remaining notes are on the crystal's structure and ground state.", "The magnetic order is undecided, since the lowest states are too close to rank with confidence.", "The electrons with a U may settle in several states, and this is the lowest that a search found in this cell."]}, "run_times": {"this_property": ["Our DFT code, r²SCAN+U single point with density of states (27 atoms, 96 k-points, 768-point k-mesh for the density of states, spin-polarised): 1.9 min on 16 vCPUs (AMD EPYC)."]}}